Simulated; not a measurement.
{"formula": "BaNi2Ga", "space_group": "P6_3/mmc", "property": "electric field gradients and quadrupole couplings", "method": {"name": "r²SCAN", "program": "our DFT code", "known_error": "In our tests on 74 crystals, 83 quadrupole couplings of various elements lay typically 10% from the measured ones, and within 25% four times in five, though small ones can be far off."}, "notes": ["The gradients are for atoms at rest. Vzz is the tensor's principal value of largest size. A coupling is the size of eQVzz/h, for the isotope's tabulated quadrupole moment Q (Stone, IAEA, INDC(NDS)-0833, 2021).", "The gradient at Ni is less sure than the known error says. In our repeats of gradients over 0.3 × 10²¹ V/m² that passed our other checks, our DFT code's and VASP's sizes differed by over a quarter at 17 of 48 sites of Ni and 12 of 44 of Ir, against 4% of all others."], "caution": "Some of these results are doubtful; see the notes after them.", "structure": {"cell": {"a": 4.188, "c": 10.967}, "sites": [["Ba", "2c", "1/3", "2/3", 0.25], ["Ni", "4f", "1/3", "2/3", 0.5229], ["Ga", "2a", 0, 0, 0]], "relaxed_in": "r²SCAN", "starting_structure": "a guess, made by putting other elements into a known structure and scaling its cell"}, "values": {"sites": {"Ba": {"Vzz_1e21_V_per_m2": -19.1, "asymmetry": 0.0, "isotope": "137Ba", "quadrupole_coupling_size_MHz": 109, "highest_NQR_line_MHz": 54.4}, "Ni": {"Vzz_1e21_V_per_m2": 4.62, "asymmetry": 0.0, "isotope": "61Ni", "quadrupole_coupling_size_MHz": 18.1, "highest_NQR_line_MHz": 9.05}, "Ga": {"Vzz_1e21_V_per_m2": 13.2, "asymmetry": 0.0, "Vzz_axis": "along c", "isotope": "69Ga", "quadrupole_coupling_size_MHz": 54.7, "highest_NQR_line_MHz": 27.3}}}, "ground_state": {"method": "r²SCAN", "program": "our DFT code", "energy_above_hull_meV_per_atom": 0, "magnetic_order": "none"}, "notes_on_the_results": {"notes": ["By Löwdin's projections, Ga's p orbital along the axis of Vzz holds 0.76 electrons, and the two across it 0.94 each on average. These counts move charge from anions to cations, so they compare only between sites with like neighbours, and to about 0.03 electron. In our tests an imbalance of under 0.2 electron followed the gradient poorly.", "At Ba and Ni, a coarser mesh of k-points may change the gradient by up to a quarter, or by 0.04 × 10²¹ V/m² where it is small."]}, "run_times": {"this_property": ["Our DFT code, r²SCAN single point with electric field gradients (8 atoms, 3,200 k-points): 13 s on 16 vCPUs (AMD EPYC).", "Our DFT code, r²SCAN single point with electric field gradients (8 atoms, 1,350 k-points): 14 s on 4 vCPUs (AMD EPYC).", "Our DFT code, r²SCAN single point (8 atoms, 720 k-points): 18 s on 4 vCPUs (AMD EPYC).", "Together these used 5.6 vCPU-minutes."]}}